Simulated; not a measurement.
{"formula": "Ca2Ni3IrP4", "space_group": "P-4m2", "property": "Bader charges", "method": {"name": "r²SCAN, with Bader's analysis of the density", "program": "our DFT code", "known_error": "In our tests on over 100 crystals, our DFT code's and VASP's mean charges of an element differed by 0.01 e in the median, and by about 0.3 e at most, in perchlorates, where our DFT code's match a calculation with all the electrons."}, "notes": ["Sites are numbered by element in the order of the structure's list, and are given only where an element's atoms differ by 0.05 e or more.", "A Bader charge is not an oxidation state: in a salt it's usually smaller, and in an alloy it also counts how the atoms share the space.", "Our own script averages the atoms' charges, and gives any maximum of the density on a bond between two like atoms of a non-metal or metalloid to those atoms.", "Electrons between the atoms, as in an electride, count as an atom's unless the density has a maximum there.", "The values leave out spin–orbit coupling.", "The remaining notes are on the crystal's structure and ground state.", "r²SCAN can give a metal moments that are too large, or that the real one lacks, and can choose the wrong order."], "caution": "The crystal's structure or ground state is in some doubt; see the notes after the results.", "values": {"mean_charges_e": {"Ca": 1.39, "Ni": -0.01, "Ir": -0.6, "P": -0.54}, "charges_of_unlike_sites_e": {"Ni1": 0.18, "Ni2": -0.1, "P1": -0.49, "P2": -0.5, "P3": -0.58}, "mean_basin_volumes_Å3": {"Ca": 12.0, "Ni": 12.2, "Ir": 19.5, "P": 16.8}}, "structure": {"cell": {"a": 3.959, "c": 9.374}, "sites": [["Ca", "2g", 0, 0.5, 0.2608], ["Ni", "1a", 0, 0, 0], ["Ni", "2g", 0, 0.5, 0.6162], ["Ir", "1b", 0.5, 0.5, 0], ["P", "1c", 0.5, 0.5, 0.5], ["P", "1d", 0, 0, 0.5], ["P", "2g", 0, 0.5, 0.8584]], "relaxed_in": "r²SCAN", "starting_structure": "a calculated one from the Alexandria database"}, "ground_state": {"method": "r²SCAN", "program": "our DFT code", "energy_above_hull_meV_per_atom": 73, "magnetic_order": "antiferromagnetic", "kind_of_order_is_decided_in_this_method": false}, "notes_on_the_results": {"notes": ["The remaining notes are on the crystal's structure and ground state.", "The magnetic order is undecided, since the lowest states are too close to rank with confidence."]}, "run_times": {"this_property": ["Our DFT code, r²SCAN single point with Bader charges (20 atoms, 400 k-points, spin-polarised): 85 s on 16 vCPUs (AMD EPYC)."]}}